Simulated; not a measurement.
{"formula": "C4H14CdCl4N2", "space_group": "P2_1/c", "property": "band gap under pressure", "method": {"name": "r²SCAN+rVV10, from cells of slightly less and more volume with the shape and atoms relaxed, at 0 K", "program": "dft", "known_error": "In our tests of r²SCAN on nine mostly stiff crystals without moments, the gap's dE/d ln V was on average 1.0 eV from the measured one and its dE/dP 7 meV per GPa, though a soft crystal's error per GPa can be many times that."}, "notes": ["Its molecules, chains or layers are only weakly bound to one another, so the modulus, and any slope per GPa, is rough.", "The remaining notes are on the crystal's structure and ground state.", "The gap in r²SCAN+rVV10 is typically 20 to 30% too narrow, by our tests."], "caution": "Some of these results are doubtful; see the notes after them.", "structure": {"cell": {"a": 9.315, "b": 7.538, "c": 7.639, "beta": 102.44}, "sites": [["N", "4e", 0.2275, 0.0337, 0.567], ["H", "4e", 0.1587, 0.4626, 0.1552], ["H", "4e", 0.1696, -0.0228, 0.4502], ["H", "4e", 0.2512, 0.165, 0.5439], ["H", "4e", 0.3197, 0.7051, 0.168], ["H", "4e", 0.4135, 0.5145, 0.2701], ["H", "4e", 0.4041, 0.6405, 0.8864], ["H", "4e", 0.4532, 0.1864, 0.4281], ["Cd", "2a", 0, 0, 0], ["C", "4e", 0.3608, 0.5746, 0.1426], ["C", "4e", 0.4637, 0.5877, 0.0149], ["Cl", "4e", 0.0361, 0.7384, 0.7678], ["Cl", "4e", 0.2735, 0.0519, 0.0604]], "relaxed_in": "r²SCAN+rVV10", "starting_structure": "a measured one from the Crystallography Open Database"}, "values": {"gap_slope_with_pressure_meV_per_GPa": 39.1, "gap_slope_with_log_volume_eV": -0.95, "least_direct_gap_slope_with_log_volume_eV": -1.25, "hydrostatic_bulk_modulus_GPa": 24.4}, "ground_state": {"method": "r²SCAN+rVV10", "program": "dft", "energy_above_hull_meV_per_atom": 48, "band_gap_eV": 4.12, "magnetic_order": "none"}, "notes_on_the_results": {"notes": ["With 2% less and more volume (steps of 0.02 in ln V), and the shape and atoms relaxed, the pressure changes by +0.52 and −0.45 GPa, which is a bulk modulus of 24.4 GPa. Each 1% of volume changes a by 0.40%, b by 0.29% and c by 0.27%, and the angles too.", "The r²SCAN+rVV10 gap changes by +20 meV when squeezed and by −18 meV when stretched, so dE/d ln V is −0.95 eV and dE/dP is 39.1 meV per GPa.", "The least direct gap changes by +26 meV when squeezed and by −24 meV when stretched, so its dE/d ln V is −1.25 eV and its dE/dP is 51.5 meV per GPa.", "A slope of under 1 eV in the volume is within the method's error, so even its sign is unsure."]}, "run_times": {"this_property": ["r²SCAN+rVV10 relaxation in a fixed cell, 9 runs (50 atoms, 80 k-points): from 16 s (1 step) to 49 s (8 steps) on 16 vCPUs (AMD EPYC), summing to 5.0 min.", "r²SCAN+rVV10 single point with band energies, 3 runs (50 atoms, 3×3×3 k-mesh): from 12 s to 18 s (both of those: bands at 32 k-points) on 16 vCPUs (AMD EPYC), summing to 45 s.", "Together these used 92 vCPU-minutes."]}}